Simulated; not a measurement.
{"formula": "V2MoSi6", "space_group": "C222", "property": "Bader charges", "method": {"name": "r²SCAN, with Bader's analysis of the density", "program": "our DFT code", "known_error": "In our tests on over 100 crystals, our DFT code's and VASP's mean charges of an element differed by 0.01 e in the median, and by about 0.3 e at most, in perchlorates, where our DFT code's match a calculation with all the electrons."}, "notes": ["Sites are numbered by element in the order of the structure's list, and are given only where an element's atoms differ by 0.05 e or more.", "A Bader charge is not an oxidation state: in a salt it's usually smaller, and in an alloy it also counts how the atoms share the space.", "Our own script averages the atoms' charges, and gives any maximum of the density on a bond between two like atoms of a non-metal or metalloid to those atoms.", "Electrons between the atoms, as in an electride, count as an atom's unless the density has a maximum there."], "caution": "The crystal's structure or ground state is in some doubt; see the notes after the results.", "values": {"mean_charges_e": {"V": 0.9, "Mo": 0.18, "Si": -0.33}, "charges_of_unlike_sites_e": {"Si1": -0.28, "Si2": -0.35}, "mean_basin_volumes_Å3": {"V": 9.7, "Mo": 14.3, "Si": 13.6}}, "structure": {"cell": {"a": 4.573, "b": 7.904, "c": 6.371}, "sites": [["V", "4k", 0.25, 0.25, 0.6668], ["Mo", "2a", 0, 0, 0], ["Si", "4g", 0, 0.336, 0], ["Si", "8l", 0.24, 0.4176, 0.3375]], "relaxed_in": "r²SCAN", "starting_structure": "a calculated one, made by putting other elements into a structure from the Materials Project or the Crystallography Open Database and relaxing it with the learned potential PET-OMat"}, "ground_state": {"method": "r²SCAN", "program": "our DFT code", "energy_above_hull_meV_per_atom": 12, "magnetic_order": "antiferromagnetic", "kind_of_order_is_decided_in_this_method": false}, "notes_on_the_results": {"notes": ["The remaining notes are on the crystal's structure and ground state.", "The magnetic order is undecided, since the lowest states are too close to rank with confidence. Only some starts reach its moments, and DFT often gives such a metal moments that the real one lacks, so this one's may not be real."]}, "run_times": {"this_property": ["Our DFT code, r²SCAN single point with Bader charges (18 atoms, 384 k-points, spin-polarised): 58 s on 16 vCPUs (AMD EPYC)."]}}